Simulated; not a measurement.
{"formula": "In2Si2O7", "space_group": "C2/m", "property": "phonon spectrum", "method": {"name": "harmonic phonons by finite displacements in r²SCAN", "program": "The DFT code for the forces and phonopy 4.13 for the interpolation, with our own scripts for the force constants and sums", "known_error": "In our tests of r²SCAN on insulators without moments, the highest optical frequency at Γ, without any longitudinal shift, was typically 1.3% from the measured one (91 crystals) and the entropy at 298 K 1.2% (62), with nine in ten within about 6 and 4%, but one soft polar mode was 30% too low."}, "notes": ["The force constants are from frozen waves at 9 distinct wavevectors, on a superlattice that is at least 13 Å across.", "The LO–TO splitting is from Born charges and ε∞ found by perturbation theory with r²SCAN.", "The optical frequencies at Γ are without the shift of the longitudinal modes.", "The sums over the modes are given whether or not the crystal survives to each temperature, and leave out anharmonicity and thermal expansion.", "An instability between the calculated wavevectors could be missed, as could a weak one to a uniform strain.", "The Debye temperature is that of a Debye spectrum with the same mean frequency, and can lie far from the usual one, which rests on the sound waves.", "The dispersion's lines are in the reciprocal axes of the conventional cell, and run from Γ up to the wave that doubles the primitive cell. A point with * is interpolated, which is least sure for the lowest branches, and can make a real mode imaginary. At ζ = 0 the longitudinal modes have their shift for that direction.", "Wavevectors q are in the reciprocal axes of the conventional cell.", "The remaining notes are on the crystal's structure and ground state.", "The gap in r²SCAN is typically 20 to 30% too narrow, by our tests."], "structure": {"cell": {"a": 6.65, "b": 8.634, "c": 4.711, "beta": 102.82}, "sites": [["In", "4g", 0, 0.3078, 0], ["Si", "4i", 0.2201, 0, 0.4101], ["O", "2c", 0, 0, 0.5], ["O", "4i", 0.3897, 0, 0.7171], ["O", "8j", 0.2349, 0.1558, 0.2186]], "relaxed_in": "r²SCAN", "starting_structure": "a measured one from the Crystallography Open Database"}, "values": {"has_imaginary_modes": false, "highest_frequency_cm-1": 1214, "optical_frequencies_at_gamma_cm-1": [110, 136, 152, 177, 180, 194, 201, 216, 272, 311, 361, 362, 372, 388, 437, 444, 469, 480, 485, 516, 526, 568, 681, 840, 875, 911, 932, 940, 960, 1153], "highest_longitudinal_frequency_at_gamma_cm-1": 1214, "frequencies_at_zone_boundary_cm-1": {"q = (1, 0, 1/2)": [69, 80, 120, 123, 129, 146, 169, 176, 190, 217, 222, 280, 314, 345, 350, 384, 392, 443, 444, 463, 472, 514, 517, 534, 561, 691, 841, 881, 914, 952, 968, 977, 1157], "q = (1/2, 1/2, 0)": [74, 103, 113, 122, 150, 165, 175, 183, 201, 204, 238, 255, 281, 340, 356, 391, 420, 432, 440, 465, 468, 478, 533, 576, 582, 669, 854, 896, 934, 945, 949, 964, 1185], "q = (1/2, 1/2, 1/2)": [95, 103, 112, 129, 137, 161, 176, 182, 201, 216, 233, 287, 296, 298, 348, 394, 405, 426, 450, 450, 474, 516, 544, 552, 562, 670, 846, 886, 891, 953, 954, 1005, 1169], "q = (1, 0, 0)": [100, 110, 138, 139, 146, 152, 185, 190, 227, 230, 231, 261, 261, 342, 369, 369, 376, 435, 464, 466, 470, 477, 510, 516, 594, 694, 870, 877, 911, 919, 967, 1008, 1160], "q = (0, 0, 1/2)": [110, 111, 118, 121, 142, 177, 181, 191, 198, 222, 237, 291, 293, 314, 337, 358, 358, 433, 472, 479, 481, 490, 523, 543, 552, 683, 882, 892, 893, 923, 930, 1052, 1165]}, "dispersion_cm-1": {"(ζ, 0, 0)": {"ζ = 0": [0, 0, 0, 110, 136, 163, 177, 180, 194, 216, 223, 277, 311, 362, 372, 378, 388, 437, 444, 470, 480, 485, 526, 568, 612, 681, 846, 875, 932, 940, 953, 960, 1200], "ζ = 1/2*": [80, 94, 110, 132, 144, 163, 172, 178, 191, 220, 221, 253, 297, 346, 347, 399, 420, 431, 439, 466, 467, 479, 529, 575, 583, 680, 861, 872, 923, 938, 962, 972, 1188], "ζ = 1": [100, 110, 138, 139, 146, 152, 185, 190, 227, 230, 231, 261, 261, 342, 369, 369, 376, 435, 464, 466, 470, 477, 510, 516, 594, 694, 870, 877, 911, 919, 967, 1008, 1160]}, "(0, ζ, 0)": {"ζ = 0": [0, 0, 0, 110, 151, 152, 177, 180, 194, 201, 235, 272, 311, 361, 372, 386, 388, 437, 444, 469, 480, 502, 516, 526, 589, 681, 840, 911, 932, 940, 960, 1007, 1153], "ζ = 1/2*": [64, 79, 115, 120, 150, 160, 175, 188, 200, 214, 240, 261, 284, 360, 368, 379, 387, 437, 447, 465, 473, 495, 508, 525, 590, 689, 851, 908, 918, 925, 963, 1008, 1156], "ζ = 1": [100, 110, 138, 139, 146, 152, 185, 190, 227, 230, 231, 261, 261, 342, 369, 369, 376, 435, 464, 466, 470, 477, 510, 516, 594, 694, 870, 877, 911, 919, 967, 1008, 1160]}, "(0, 0, ζ)": {"ζ = 0": [0, 0, 0, 110, 136, 152, 177, 180, 194, 215, 216, 311, 348, 362, 362, 372, 388, 437, 444, 478, 480, 485, 516, 526, 568, 681, 846, 875, 932, 940, 960, 1039, 1165], "ζ = 1/4*": [68, 74, 106, 119, 135, 150, 184, 185, 194, 215, 227, 295, 330, 332, 346, 365, 387, 435, 452, 480, 488, 488, 517, 527, 564, 682, 860, 880, 922, 935, 940, 1045, 1165], "ζ = 1/2": [110, 111, 118, 121, 142, 177, 181, 191, 198, 222, 237, 291, 293, 314, 337, 358, 358, 433, 472, 479, 481, 490, 523, 543, 552, 683, 882, 892, 893, 923, 930, 1052, 1165]}}, "density_of_states": {"bin_width_cm-1": 100, "percent_of_modes": [5, 21, 13, 12, 15, 10, 3, 0, 6, 10, 2, 3, 0]}, "mean_frequency_cm-1": 458, "mean_frequency_by_element_cm-1": {"In": 172, "Si": 591, "O": 501}, "debye_temperature_of_the_mean_frequency_K": 878, "widest_gap_cm-1": 146, "branch_groups": [{"branches": 11, "range_cm-1": [0, 243], "kinetic_energy_percent": {"In": 48, "O": 43}}, {"branches": 14, "range_cm-1": [250, 621], "kinetic_energy_percent": {"O": 78, "Si": 17}}, {"branches": 1, "range_cm-1": [663, 694], "kinetic_energy_percent": {"Si": 55, "O": 44}}, {"branches": 6, "range_cm-1": [840, 1055], "kinetic_energy_percent": {"O": 69, "Si": 31}}, {"branches": 1, "range_cm-1": [1153, 1214], "kinetic_energy_percent": {"O": 84, "Si": 16}}], "zero_point_energy_meV_per_atom": 85.2, "vibrational_free_energy_meV_per_atom": {"50 K": 85, "100 K": 84, "200 K": 76, "298 K": 62, "600 K": -13, "1000 K": -165}, "vibrational_entropy_J_per_K_mol_atoms": {"50 K": 0.9, "100 K": 4.0, "200 K": 10.7, "298 K": 16.7, "600 K": 30.4, "1000 K": 42.2}, "isochoric_heat_capacity_J_per_K_mol_atoms": {"50 K": 2.4, "100 K": 6.7, "200 K": 13.0, "298 K": 16.9, "600 K": 22.0, "1000 K": 23.7}, "isochoric_specific_heat_at_298_K_J_per_g_K": 0.466, "mean_on_site_force_constant_N_per_m": {"In": 267, "Si": 723, "O": 318}, "rms_displacement_along_one_axis_at_298_K_Å": {"In": 0.065, "Si": 0.061, "O": 0.086}, "rms_displacement_along_one_axis_at_0_K_Å": {"In": 0.033, "Si": 0.039, "O": 0.056}, "rms_displacement_by_axis_at_298_K_Å": {"In": {"a": 0.064, "b": 0.062, "c": 0.072}, "Si": {"a": 0.06, "b": 0.066, "c": 0.058}, "O": {"a": 0.08, "b": 0.09, "c": 0.087}}}, "measured": ["Measured: highest zone-centre phonon 1175 cm⁻¹ (infrared spectroscopy)."], "ground_state": {"method": "r²SCAN", "program": "dft", "energy_above_hull_meV_per_atom": 0, "magnetic_order": "none"}, "notes_on_the_results": {"notes": ["The zone's boundary is listed only where a wave doubles the cell. The softest mode there has 58% of its kinetic energy on In and 39% on O. O moves furthest."]}, "run_times": {"this_property": ["r²SCAN single point, 23 runs (11 atoms, 128 k-points): 13 to 30 s each on 4 vCPUs, summing to 9.5 min.", "r²SCAN single point, 104 runs: from 10 s (22 atoms, 64 k-points) to 45 s (44 atoms, 32 k-points) on 16 vCPUs, summing to 36 min.", "r²SCAN DFPT permittivity and Born charges with their ground state (11 atoms, 80 k-points, 128-point k-mesh for the field's response in a reduced basis): 43 s on 16 vCPUs (AMD EPYC).", "phonopy, phonon spectrum and thermal properties from given force constants (11 atoms): 11 s on 4 vCPUs (Intel Xeon).", "phonopy, phonon density of states from given force constants (11 atoms): 5 s on 4 vCPUs (Intel Xeon).", "phonopy, phonon dispersion from given force constants (11 atoms): 3 s on 4 vCPUs (Intel Xeon).", "Together these used 11 vCPU-hours."]}}